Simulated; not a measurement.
{"formula": "TlBaMoF6", "space_group": "P-31c", "property": "Bader charges", "method": {"name": "r²SCAN+U (U = 2.7 eV on Mo), with Bader's analysis of the density", "program": "our DFT code", "known_error": "In our tests on over 100 crystals, our DFT code's and VASP's mean charges of an element differed by 0.01 e in the median, and by about 0.3 e at most, in perchlorates, where our DFT code's match a calculation with all the electrons."}, "notes": ["A Bader charge is not an oxidation state: in a salt it's usually smaller, and in an alloy it also counts how the atoms share the space.", "Our own script averages the atoms' charges, and gives any maximum of the density on a bond between two like atoms of a non-metal or metalloid to those atoms.", "The values leave out spin–orbit coupling.", "The remaining notes are on the crystal's structure and ground state.", "The gap in r²SCAN+U may be too narrow, but a U on Mo or W can also open a gap in a crystal that is really a metal.", "r²SCAN+U can choose the wrong magnetic order, or give one to a crystal that really has none."], "caution": "The crystal's structure or ground state is in some doubt; see the notes after the results.", "values": {"mean_charges_e": {"Tl": 0.89, "Ba": 1.76, "Mo": 2.14, "F": -0.8}, "mean_basin_volumes_Å3": {"Tl": 30.1, "Ba": 26.5, "Mo": 13.2, "F": 15.4}}, "structure": {"cell": {"a": 6.678, "c": 8.389}, "sites": [["Tl", "2b", 0, 0, 0], ["Ba", "2c", "1/3", "2/3", 0.25], ["Mo", "2d", "2/3", "1/3", 0.25], ["F", "12i", 0.0636, 0.4029, 0.625]], "relaxed_in": "r²SCAN+U (U = 2.7 eV on Mo)", "starting_structure": "a calculated one from the Alexandria database"}, "ground_state": {"method": "r²SCAN+U", "program": "our DFT code", "energy_above_hull_meV_per_atom": 56, "magnetic_order": "ferromagnetic", "kind_of_order_is_decided_in_this_method": false}, "notes_on_the_results": {"notes": ["The remaining notes are on the crystal's structure and ground state.", "The magnetic order is undecided, since the lowest states are too close to rank with confidence.", "The gap depends on the order: in r²SCAN+U and on the same k-points, another state, with opposed spins and no net moment, has a gap that is 0.17 eV wider."]}, "run_times": {"this_property": ["Our DFT code, r²SCAN+U single point with Bader charges (18 atoms, 150 k-points, spin-polarised): 13 s on 16 vCPUs (AMD EPYC)."]}}